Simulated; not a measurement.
{"conductor": "Cu (fcc)", "grain_boundary": "asymmetric 48.2° boundary (5 -7 1)/(-1 -1 1) (Σ15)", "series": ["Asymmetric high-angle grain boundaries in Cu (fcc)", "The asymmetric 48.2° boundary (5 -7 1)/(-1 -1 1) (Σ15) in cubic conductors"], "method_of_the_energies": "Plane-wave PAW DFT in our DFT code, at 0 K, without vibrations or spin–orbit coupling. The periodic cell has 156 atoms, and two boundaries about 16 Å apart, which an inversion makes alike. r²SCAN relaxed its atoms (to 0.015 eV/Å, on a coarser mesh, and without the program's test for saddles) and its third vector. The energies are single points on a mesh of 160 k-points in the whole zone, in 2 layers along the normal, with a Gaussian smearing of 0.15 eV extrapolated to none, and with the search for lower electronic states on. Those in PBEsol and RPBE are on r²SCAN's structures, scaled evenly to each method's own bulk volume. The plane waves fade out smoothly around 450 eV in r²SCAN, 450 eV in PBEsol and 450 eV in RPBE. The boundary's energy is the excess over the perfect crystal, on the same k-points in the plane, so that much of their error cancels.", "method_of_the_resistance": "Landauer transmission at zero bias between two semi-infinite perfect crystals, from plane-wave PAW DFT in our DFT code, in r²SCAN, PBEsol and LAK (the meta-GGA of Lebeda, Aschebrock and Kümmel), all on one structure. The junction's potential comes from a slab of 226 atoms, with about 15 Å or more of each crystal, k-points that span 38 Å or more, a Gaussian smearing of 0.1 eV and no search for lower electronic states. Each crystal's potential comes from a bulk run of its own. The plane waves fade out smoothly around 450 eV in r²SCAN, 360 eV in PBEsol and 570 eV in LAK. The conductance per area, G, is averaged over the electrons' energies at 300 K, with the atoms at rest, and is summed over 98 inequivalent k-points in r²SCAN, on a fixed mesh of 16×12. With G₁ and G₂ the perfect crystals' ballistic conductances, the specific resistance is 1/G − (1/G₁ + 1/G₂)/2, a formula that takes the arriving electrons' directions to be randomised. 1 fΩ m² is 10⁻¹⁵ Ω m². The junction is one boundary of the periodic cell, cut midway to the next on each side, and not relaxed again. The program's second, refined self-consistent run was left out.", "structure_found_by": "Learned potentials only proposed the structures. 2 independent searches, and one more from their best, made 5,213 trials on the learned NEP89 and PET-MAD-XS, many with annealing, that varied the grains' slide and the boundary's number of atoms. The learned PET-MAD ranked the best. r²SCAN relaxed 5 candidates, and this is the lowest that ended soundly, as the relaxation's mesh ranked them. No larger repeat was tried, and the search kept the boundary to a layer about 10 Å thick.", "tests": "These tests began from our usual meshes, which have a single layer of k-points along the normal. We tested one randomly drawn high-angle boundary in each of nine conductors, in r²SCAN. Grains about 1.7 times as thick changed the energy by at most 3%. Outside MoSi2, they changed the resistance by 4% in Cu and by under 2% in the rest. In six, 18 Å of each crystal in place of 11, and a finer sum over k-points, each changed the resistance by under 1%. MoSi2's changed by 7% with a longer slab and by 2% with a finer sum. Searches twice as long, from other seeds, changed the energy by at most 1.9% for eight boundaries in elemental metals and eight in compounds, but two of their resistances by 5 and 9%. For one boundary each in CoAl, RhAl, IrAl, NiSi and NiSi2, 22 Å of each crystal in place of 15 changed the resistance by at most 0.4%, though a crystal's potential had strayed by up to 0.5 eV. On 15 ordered grain boundaries in 11 conductors, 25 Å of each crystal in the slab changed the resistance by at most 0.5%. As a second code, SIESTA with TBtrans repeated 21 of our smaller general boundaries and faults in PBEsol, on the same structures and by the same formula. Of those, 9 had guests, and all were drawn at random. Our DFT code's whole resistance differed from SIESTA's by a median 0.9%, and by at most 19%.", "lab_check": "This method missed its lab check. As a share of what measured polycrystals show for each boundary crossed, which is itself uncertain by up to twofold, the median resistance of three to five clean general boundaries was about 110% in Al, 30% in Cu and 30% in Ni. Against less certain measurements it was about 110% in Ag, 50% in Au and 90% in Mo. In Zn the search gave too few boundaries to compare. Earlier studies by this method missed too, as real boundaries in bulk metals resisted more than the calculated ones. These energies haven't been compared with measurements.", "geometry": {"chosen": "At random, from the boundaries with unlike planes on the two sides that fit a small periodic cell, are turned by over 15° and lie over 10° from a symmetric one, leaving out those near Σ3 to Σ11. It stands for a general boundary, but isn't a draw from a real film's.", "lower grain": {"plane": "(5 -7 1)", "along_x": "[2 1 -3]"}, "upper grain": {"plane": "(-1 -1 1)", "along_x": "[2 -3 -1]"}, "disorientation_deg": 48.2, "that_smallest_equivalent_rotation's_axis_from_the_boundary's_normal_deg": 39, "sigma": 15, "largest_strain_of_either_grain_in_the_plane_percent": 0.0, "r²SCAN_lattice_constants_A": [3.576, 3.576, 3.576]}, "energy_J_m2": {"r²SCAN": 0.86, "PBEsol": 0.9, "RPBE": 0.7}, "resistance": {"r²SCAN": {"specific_resistance_fOhm_m2": 0.229, "conductance_per_fOhm_m2": 0.9031, "perfect_crystal's_ballistic_conductance_per_fOhm_m2": {"lower grain": 1.16, "upper grain": 1.12}, "percent_of_channels_reflected": {"lower grain": 22.2, "upper grain": 19.2}, "percent_that_must_reflect_for_want_of_a_channel_at_the_same_wavevector_of_this_cell": {"lower grain": 7.0, "upper grain": 3.0}, "change_in_the_resistance_on_every_other_k_point_percent": -2.1}, "PBEsol": {"specific_resistance_fOhm_m2": 0.229, "conductance_per_fOhm_m2": 0.9031, "perfect_crystal's_ballistic_conductance_per_fOhm_m2": {"lower grain": 1.16, "upper grain": 1.12}, "percent_of_channels_reflected": {"lower grain": 22.3, "upper grain": 19.1}, "percent_that_must_reflect_for_want_of_a_channel_at_the_same_wavevector_of_this_cell": {"lower grain": 7.0, "upper grain": 3.0}, "change_in_the_resistance_on_every_other_k_point_percent": -2.6}, "LAK": {"specific_resistance_fOhm_m2": 0.236, "conductance_per_fOhm_m2": 0.8972, "perfect_crystal's_ballistic_conductance_per_fOhm_m2": {"lower grain": 1.16, "upper grain": 1.12}, "percent_of_channels_reflected": {"lower grain": 22.6, "upper grain": 19.8}, "percent_that_must_reflect_for_want_of_a_channel_at_the_same_wavevector_of_this_cell": {"lower grain": 6.0, "upper grain": 3.0}, "change_in_the_resistance_on_every_other_k_point_percent": -1.6}}, "its_range_across_methods_as_percent_of_their_mean": 3.1, "resistivity_that_one_such_boundary_across_a_line_every_10_nm_would_add_uOhm_cm": {"r²SCAN": 2.29, "PBEsol": 2.29, "LAK": 2.36}, "resistance_over_that_of_a_wall_that_scatters_every_electron_at_random": {"r²SCAN": 0.26, "PBEsol": 0.26, "LAK": 0.27}, "another_form_of_this_boundary": {"about": "In r²SCAN, the next form, as the relaxation's mesh ranked them.", "energy_J_m2": 0.92, "specific_resistance_fOhm_m2": 0.235}, "the_boundary": {"about": "In r²SCAN, against the perfect crystal with as many atoms. An atom is disturbed if its dozen or so nearest neighbours lie, as a root mean square, over 0.25 Å from their places on either side.", "repeat's_area_A2": 55.4, "excess_volume_A3_per_A2": 0.24, "disturbed_atoms_per_nm2": 32.5, "thickness_of_their_layer_A": 3.3, "change_in_pairs_within_3.05_A_per_nm2": {"Cu–Cu": -14.5}, "shortest_distances_A": {"Cu–Cu": {"here": 2.3, "in_the_bulk": 2.53}}, "roomiest_hole's_distance_to_its_atoms_A": {"here": 1.96, "in_the_bulk": 1.79}}, "structure": {"repeat_in_the_plane_A": [[6.6894, 0.0, 0.0], [-2.8669, 8.276, 0.0]], "lower_crystal": {"fills_the_heights_below_A": -0.206, "vectors_A": [[-1.4334, 4.138, 0.0], [-6.6894, 0.0, 0.0], [-1.4334, -2.0414, 0.4129]], "atoms_A": [["Cu", 1.195, 6.207, 0.0]]}, "atoms_between_A": [["Cu", 1.194, 6.207, 0.0], ["Cu", 2.628, 2.069, 0.0], ["Cu", -0.244, 4.166, 0.404], ["Cu", 1.19, 0.028, 0.404], ["Cu", 3.589, 6.261, 0.843], ["Cu", 5.022, 2.123, 0.843], ["Cu", 2.149, 4.22, 1.239], ["Cu", 3.583, 0.082, 1.239], ["Cu", -0.722, 6.319, 1.627], ["Cu", 0.712, 2.181, 1.627], ["Cu", 4.543, 4.277, 2.091], ["Cu", 5.976, 0.139, 2.091], ["Cu", 1.679, 6.371, 2.464], ["Cu", 3.113, 2.233, 2.465], ["Cu", 1.663, 0.197, 2.89], ["Cu", 0.229, 4.336, 2.89], ["Cu", 4.079, 6.428, 3.334], ["Cu", 5.512, 2.29, 3.335], ["Cu", 2.617, 4.385, 3.711], ["Cu", 4.05, 0.247, 3.711], ["Cu", -0.25, 6.482, 4.061], ["Cu", 1.184, 2.344, 4.061], ["Cu", 6.468, 0.308, 4.615], ["Cu", 5.034, 4.447, 4.616], ["Cu", 2.206, 6.557, 4.918], ["Cu", 3.64, 2.419, 4.919], ["Cu", 0.666, 4.501, 5.413], ["Cu", 2.1, 0.363, 5.413], ["Cu", -2.126, 6.575, 5.899], ["Cu", -0.693, 2.436, 5.899], ["Cu", 3.076, 4.608, 6.124], ["Cu", 4.51, 0.469, 6.124], ["Cu", 0.324, 6.689, 6.359], ["Cu", 1.757, 2.551, 6.36], ["Cu", -1.342, 4.451, 7.382], ["Cu", 0.091, 0.312, 7.385], ["Cu", 1.09, 5.08, 7.995], ["Cu", 2.523, 0.942, 7.995], ["Cu", 4.852, 1.872, 8.092], ["Cu", 3.418, 6.01, 8.092], ["Cu", 0.409, 2.728, 8.212], ["Cu", -1.023, 6.865, 8.212], ["Cu", 2.999, 3.461, 8.22], ["Cu", 1.564, 7.599, 8.22], ["Cu", -0.413, 5.369, 10.068], ["Cu", 1.02, 1.231, 10.068], ["Cu", 3.911, 4.589, 10.147], ["Cu", 5.344, 0.451, 10.148], ["Cu", 1.97, 6.191, 10.167], ["Cu", 3.403, 2.053, 10.167], ["Cu", 1.494, 3.732, 10.18], ["Cu", 0.06, 7.87, 10.181], ["Cu", -2.37, 7.073, 10.182], ["Cu", -0.936, 2.935, 10.182], ["Cu", -1.841, 5.671, 12.199], ["Cu", -0.408, 1.533, 12.199], ["Cu", 0.058, 4.021, 12.207], ["Cu", -1.376, 8.159, 12.208], ["Cu", 0.535, 6.485, 12.21], ["Cu", 1.968, 2.347, 12.21], ["Cu", 2.916, 7.325, 12.221], ["Cu", 4.349, 3.187, 12.22], ["Cu", 3.889, 0.697, 12.224], ["Cu", 2.455, 4.835, 12.224], ["Cu", 0.54, 2.635, 14.271], ["Cu", -0.894, 6.773, 14.271], ["Cu", 0.062, 0.152, 14.272], ["Cu", -1.371, 4.29, 14.272], ["Cu", 4.844, 1.806, 14.273], ["Cu", 3.411, 5.944, 14.273], ["Cu", 1.019, 5.116, 14.277], ["Cu", 2.452, 0.977, 14.277], ["Cu", 2.926, 3.457, 14.281], ["Cu", 1.493, 7.595, 14.281], ["Cu", -0.889, 2.908, 16.337], ["Cu", 5.32, 0.425, 16.337], ["Cu", 3.887, 4.563, 16.337], ["Cu", -2.322, 7.046, 16.337], ["Cu", 1.021, 1.252, 16.339], ["Cu", -0.412, 5.39, 16.339], ["Cu", 0.064, 7.872, 16.341], ["Cu", 3.411, 2.079, 16.341], ["Cu", 1.978, 6.217, 16.341], ["Cu", 1.498, 3.734, 16.341]], "upper_crystal": {"fills_the_heights_above_A": 17.371, "vectors_A": [[-1.9113, 1.6552, 0.0], [-0.4778, -2.4828, 0.0], [0.4778, -1.3793, 2.0644]], "atoms_A": [["Cu", 5.799, 2.907, 16.339]]}}, "run_times": ["r²SCAN relaxation of the bulk, in our DFT code (1 atoms): 6 s on 16 vCPUs (AMD EPYC).", "search for the boundary's low forms, on the learned potentials NEP89, PET-MAD-XS and PET-MAD, 3 runs: 1,839 to 1,861 s each on 32 vCPUs (AMD EPYC, Intel Xeon).", "r²SCAN relaxation of a form of the boundary, in our DFT code, 5 runs (142 to 156 atoms): 24 to 41 s each on one H100.", "r²SCAN single points of the grains' perfect crystals, in our DFT code, 2 runs (1 atoms): 8 to 21 s each on one H100.", "r²SCAN single point of the bicrystal, in our DFT code, 2 runs (144 to 156 atoms): 120 to 151 s each on one H100.", "PBEsol relaxation of the bulk, in our DFT code (1 atoms): 6 s on 16 vCPUs (AMD EPYC).", "PBEsol single point of the bicrystal, in our DFT code (156 atoms): 52 s on one H100.", "PBEsol single points of the grains' perfect crystals, in our DFT code (1 atoms): 15 s on one H100.", "RPBE relaxation of the bulk, in our DFT code (1 atoms): 6 s on 16 vCPUs (AMD EPYC).", "RPBE single point of the bicrystal, in our DFT code (156 atoms): 59 s on one H100.", "RPBE single points of the grains' perfect crystals, in our DFT code (1 atoms): 13 s on one H100.", "r²SCAN transmission in our DFT code, 2 runs (215 to 226 atoms): 88 to 91 s each on one H100.", "PBEsol transmission in our DFT code (226 atoms): 82 s on one H100.", "LAK transmission in our DFT code (226 atoms): 143 s on one H100."]}